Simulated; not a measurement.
{"formula": "MgNi4O8", "space_group": "R-3m", "property": "refractive index and optical absorption", "method": {"name": "r²SCAN+U by independent particles, moved to HSE06's gap, without excitons, local fields, phonons or spin–orbit coupling", "program": "dft", "known_error": "We have no test on magnets, and in our tests on 54 other crystals with direct gaps over 1.2 eV, it missed the refractive index measured below the gap by 3% on average."}, "notes": ["In a magnet one shift for all transitions is crude, and those within an ion's own shell, which colour many such crystals, are missing.", "The onsets share the error of HSE06's gap. In our tests on 44 magnetic insulators of 3d metals, HSE06 missed the measured gap, mostly an edge of absorption, by 0.7 eV on average, and was usually too wide.", "The remaining notes are on the crystal's structure and ground state.", "In our tests on oxides of divalent Mn or Ni, the gap in r²SCAN with a U was mostly too narrow, by up to 1.8 eV.", "r²SCAN+U can choose the wrong magnetic order, or give one to a crystal that really has none."], "structure": {"cell": {"a": 5.657, "c": 14.46}, "sites": [["Mg", "3a", 0, 0, 0], ["Ni", "3b", 0, 0, 0.5], ["Ni", "9e", 0.5, 0, 0], ["O", "6c", 0, 0, 0.2679], ["O", "18h", 0.1535, 0.8465, 0.5972]], "relaxed_in": "r²SCAN+U (U = 2.4 eV on Ni)", "starting_structure": "a calculated one from the Materials Project"}, "values": {"refractive_index_at_long_wavelengths": 2.57, "electronic_permittivity": 6.62, "refractive_index_at_589_nm": 2.85, "refractive_index_at_589_nm_by_polarisation": {"across c": 2.99, "along c": 2.53}, "birefringence_at_long_wavelengths": 0.349, "birefringence_at_589_nm": 0.464, "abbe_number": null, "onset_of_direct_absorption_at_1_per_μm_eV": 2.71, "onset_above_band_gap_eV": 0.28, "onset_of_direct_absorption_at_10_per_μm_eV": 3.08, "direct_absorption_at_589_nm_per_μm": 0, "efficiency_of_an_ideal_solar_cell_0.5_μm_thick_by_direct_absorption_percent": 7.6}, "ground_state": {"method": "r²SCAN+U", "program": "dft", "energy_above_hull_meV_per_atom": 57, "magnetic_order": "antiferromagnetic"}, "notes_on_the_results": {"notes": ["Every transition is moved up by 1.16 eV, which makes the least direct gap 2.52 eV, as in HSE06. The band gap in HSE06 is 2.43 eV, and without phonons nothing is absorbed between the two.", "The transition across r²SCAN+U's least direct gap is forbidden or nearly so: its Kane energy 2|p|²/m is under 0.01 eV. The first transition at that point whose mean Kane energy is 1 eV or more lies 1.08 eV higher.", "The polarisations' onsets lie close together: their spread, from where one reaches 1 per μm to where all do, is 0.01 eV.", "Up to 10 eV, the mean ε₂, smoothed, has peaks of 14 at 4.3 eV and 2.7 at 8.1 eV.", "The mean index rises by 0.2927 from 656 to 486 nm, for an Abbe number of 6.3, which doesn't count, since the crystal absorbs at or near those wavelengths.", "Sunlight (AM1.5G) offers 7.2 mA/cm² above the band gap of 2.43 eV, of which a film 500 nm thick on a mirror, with no reflection at its front, absorbs 3.9 by direct transitions. With only the radiative loss of a perfect absorber with that gap, a film's efficiency would be 7.6%."]}, "run_times": {"this_property": ["HSE06 single point (26 atoms, 32 k-points, spin-polarised): 54 s on 16 vCPUs (AMD EPYC).", "r²SCAN+U single point with independent-particle optics, 2 runs (26 atoms, 200 k-points, spin-polarised): 40 s (1 k-point for the optics, 72 empty bands) and 12 min (105 empty bands) on 16 vCPUs (AMD EPYC).", "Together these used 3.5 vCPU-hours."]}}